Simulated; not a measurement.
{"formula": "Tl3Al2(PO4)3", "space_group": "Pnma", "property": "orbital make-up of the electronic states", "method": {"name": "r²SCAN, with Löwdin's projections of the states", "program": "our DFT code", "known_error": "In our tests on 61 crystals, our DFT code and VASP agreed within 0.05 eV on a centre and 1 point on a share nine times in ten, but another choice of orbitals often changes a share by 10 to 60% of itself, and typically moves a centre by 0.1 eV, or by 0.3 for an early metal's d and 0.7 for a metal's p."}, "notes": ["Our DFT code projects the states on free atoms' orbitals, made orthogonal by Löwdin's method, and our own script averages over energy, so counts and shares are approximate.", "A shell's centre is the mean energy of the middle 80% of its filled states, over all its element's atoms, and its marks are the means around their 10% and 90% points. Its count includes its share of the bonds, so a formally empty shell has one too.", "What a shell has below the lowest energy that is counted, as in the 2s bands of N, O and F, is left out, so its count can be short.", "Energies are from the valence-band top, and states are counted down to −12 eV, or −17 for Tl 6s. A shell may have gaps between its marks, so its centre is a mean and needn't be a level. Weight in a distant band can pull a mark far out, and the centre too.", "The shares of the highest filled and the lowest empty state are means over any states that are degenerate with them. Those within 0.3 eV can differ, since a flatter band nearby can outweigh that state.", "The rest of the states lies in shells that aren't named, such as most elements' outer s, or in no orbital, as between the atoms.", "These states are calculated without spin–orbit coupling, which would split Tl 6p.", "The remaining notes are on the crystal's structure and ground state.", "A measured crystal that otherwise matches it is reported with a distortion to a lower symmetry, which the calculated one lacks.", "The gap in r²SCAN is typically 20 to 30% too narrow, by our tests.", "With spin–orbit coupling a gap in r²SCAN is usually too narrow, so it needn't be nearer the real one than the gap without."], "caution": "The crystal's structure or ground state is in some doubt; see the notes after the results.", "values": {"filled_shells": {"Tl 6s": {"electrons_per_atom": 1.8, "centre_eV": -2.65, "lower_mark_eV": -5.1, "upper_mark_eV": -0.5}, "Tl 6p": {"electrons_per_atom": 0.5, "centre_eV": -3.05, "lower_mark_eV": -5.7, "upper_mark_eV": -0.7}, "Al 3p": {"electrons_per_atom": 0.7, "centre_eV": -5.42, "lower_mark_eV": -8.3, "upper_mark_eV": -2.4}, "P 3p": {"electrons_per_atom": 1.1, "centre_eV": -5.35, "lower_mark_eV": -6.9, "upper_mark_eV": -2.8}, "O 2p": {"electrons_per_atom": 5.1, "centre_eV": -2.98, "lower_mark_eV": -6.8, "upper_mark_eV": -0.6}}, "shares_within_0.3_eV_of_the_valence_band_top_percent": {"O 2p": 84, "Tl 6s": 12, "Tl 6p": 2, "the rest": 2}, "shares_within_0.3_eV_of_the_conduction_band_bottom_percent": {"Tl 6p": 80, "O 2p": 7, "Tl 6s": 1, "P 3p": 1, "the rest": 11}, "shares_of_the_highest_filled_state_percent": {"O 2p": 76, "Tl 6s": 20, "Tl 6p": 3, "the rest": 2}, "shares_of_the_lowest_empty_state_percent": {"Tl 6p": 79, "O 2p": 6, "P 3p": 1, "Tl 6s": 1, "Al 3p": 1, "the rest": 12}}, "structure": {"cell": {"a": 6.124, "b": 17.843, "c": 10.421}, "sites": [["Tl", "4c", 0.2237, 0.25, 0.1427], ["Tl", "8d", 0.2319, 0.1417, 0.8415], ["Al", "8d", 0.239, 0.5827, 0.917], ["P", "4c", 0.2322, 0.25, 0.5048], ["P", "8d", 0.2485, 0.54, 0.6269], ["O", "4c", 0.0217, 0.25, 0.5837], ["O", "4c", 0.4395, 0.25, 0.5869], ["O", "8d", 0.0416, 0.5739, 0.57], ["O", "8d", 0.0685, 0.096, 0.0934], ["O", "8d", 0.2027, 0.5377, 0.0697], ["O", "8d", 0.2329, 0.5285, 0.7723], ["O", "8d", 0.2349, 0.1823, 0.4109]], "relaxed_in": "r²SCAN", "starting_structure": "a measured one from the Crystallography Open Database"}, "ground_state": {"method": "r²SCAN", "program": "our DFT code", "energy_above_hull_meV_per_atom": 0, "magnetic_order": "none"}, "notes_on_the_results": {"notes": ["The remaining notes are on the crystal's structure and ground state.", "The crystal's relaxation began in space group Pna2_1 with 80 atoms in the primitive cell, and ended within 0.03 Å of the higher symmetry of space group Pnma.", "The ground state's band edges weren't searched for again with spin–orbit coupling, so its gap with that may be too wide."]}, "run_times": {"this_property": ["Our DFT code, r²SCAN single point with density of states (80 atoms, 36 k-points, 216-point k-mesh for the density of states): 13 min on 16 vCPUs (Intel Xeon)."]}}